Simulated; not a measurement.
{"formula": "SnTe", "space_group": "Fm-3m", "property": "the elastic constants, and the bulk, shear and Young's moduli", "method": {"name": "small strains, starting from the crystal as relaxed in PBE+D3", "program": "our DFT code", "run_in": "PBE+D3", "as_run": ["Our DFT code strained the relaxed crystal, in PBE+D3."], "in_general": "The cell is strained slightly along each independent direction, its atoms are relaxed, and the elastic constants are read from the stresses, in the ground state's own method and magnetic order. The moduli are Hill's means for a dense polycrystal at 0 K. They say how a perfect crystal gives at first, and nothing of when it yields or breaks. Our DFT code, VASP or ABINIT gives the forces and stresses, and our own scripts fit the constants to them. Outside our DFT code they also relax the atoms, and they correct VASP's stress for its cutoff."}, "notes": ["Our DFT code strained the relaxed crystal, in PBE+D3."], "caution": "Some of these results are doubtful; see the notes after them.", "values": {"bulk_modulus_in_GPa": 46, "shear_modulus_in_GPa": 31, "Young's_modulus_in_GPa": 75}, "structure": {"cell": {"a": 6.306}, "sites": [["Sn", "4a", 0, 0, 0], ["Te", "4b", 0.5, 0.5, 0.5]], "relaxed_in": "PBE+D3", "starting_structure": "a measured one from the Crystallography Open Database"}, "notes_on_the_results": {"notes": ["Elastic constants in GPa (atoms relaxed under strains of about 1%): C₁₁ = 138, C₁₂ = −0.3, C₄₄ = 16.6.", "A polycrystal, by Hill's mean: bulk modulus 45.8 GPa, shear modulus 30.7 GPa, Young's modulus 75.2 GPa, Poisson's ratio 0.23. The crystal is so anisotropic that the mean is only a rough guide, since Reuss's and Voigt's bounds put the shear modulus between 23.8 and 37.6 GPa."]}, "run_times": {"this_calculation": ["Our DFT code, PBE+D3 relaxation in a fixed cell for the elastic constants, 2 runs (2 atoms, 9×9×9 k-mesh, 1 step): 3 to 4 s each on 4 vCPUs (Intel Xeon)."]}}